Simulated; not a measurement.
{"formula": "LaCo2GaN", "space_group": "Cmcm", "property": "electric field gradients and quadrupole couplings", "method": {"name": "r²SCAN", "program": "dft", "known_error": "In our tests on 74 crystals, none a known magnet or with a U, 83 quadrupole couplings lay typically 10% from the measured ones, but small ones can be far off, and in four salts with nearly degenerate d orbitals Fe's Mössbauer splittings were mostly 1.6 to 3 times too large."}, "notes": ["The gradients are for atoms at rest. Vzz is the tensor's principal value of largest size. A coupling is the size of eQVzz/h, for the isotope's tabulated quadrupole moment Q (Stone, IAEA, INDC(NDS)-0833, 2021).", "The gradients are those of the magnetic state, whose order, uneven filling of the orbitals or slight distortion can give a site a gradient or an asymmetry that the structure's symmetry forbids. Where it makes a site's atoms differ, the largest is given. An NQR line leaves out the hyperfine field of that order, which would split it.", "The remaining notes are on the crystal's structure and ground state.", "r²SCAN can give a metal moments that are too large, or that the real one lacks, and can choose the wrong order.", "r²SCAN puts the magnetic metals Cr, Fe and Co too low in energy beside many of their compounds, so this crystal's energy above the hull may be too high."], "caution": "Some of these results are doubtful; see the notes after them.", "values": {"sites": {"La": {"Vzz_1e21_V_per_m2": -7.93, "asymmetry": 0.18, "isotope": "139La", "quadrupole_coupling_size_MHz": 39.5, "highest_NQR_line_MHz": 8.43}, "Co": {"Vzz_1e21_V_per_m2": 3.61, "asymmetry": 0.21, "isotope": "59Co", "quadrupole_coupling_size_MHz": 36.7, "highest_NQR_line_MHz": 7.83}, "Ga": {"Vzz_1e21_V_per_m2": 5.74, "asymmetry": 0.19, "Vzz_axis": "along b", "isotope": "69Ga", "quadrupole_coupling_size_MHz": 23.7, "highest_NQR_line_MHz": 11.9}, "N": {"Vzz_1e21_V_per_m2": 0.67, "asymmetry": 0.78, "isotope": "14N", "quadrupole_coupling_size_MHz": 0.331, "highest_NQR_line_MHz": 0.313}}}, "structure": {"cell": {"a": 3.916, "b": 11.087, "c": 6.882}, "sites": [["La", "4c", 0, 0.4445, 0.25], ["Co", "8f", 0, 0.1587, 0.0616], ["Ga", "4c", 0, 0.7249, 0.25], ["N", "4a", 0, 0, 0]], "relaxed_in": "r²SCAN", "starting_structure": "a calculated one from the Alexandria database"}, "ground_state": {"method": "r²SCAN", "program": "dft", "energy_above_hull_meV_per_atom": 137, "magnetic_order": "antiferromagnetic"}, "notes_on_the_results": {"notes": ["By Löwdin's projections, Ga's p orbital along the axis of Vzz holds 0.77 electrons, and the two across it 0.91 each on average. These counts move charge from anions to cations, so they compare only between sites with like neighbours, and to about 0.03 electron. In our tests an imbalance of under 0.2 electron followed the gradient poorly.", "At La, Co and N, a coarser mesh of k-points may change the gradient by up to a quarter, or by 0.04 × 10²¹ V/m² where it is small.", "The remaining notes are on the crystal's structure and ground state.", "In its magnetic order, a distortion strains the crystal by up to 0.2% and shifts atoms by up to 0.02 Å, which is averaged out in the structure that is given."]}, "run_times": {"this_property": ["r²SCAN single point with electric field gradients, 2 runs (20 atoms, spin-polarised): 68 s (300 k-points) and 2.0 min (630 k-points) on 16 vCPUs (AMD EPYC).", "r²SCAN single point (20 atoms, 300 k-points, spin-polarised): 71 s on 16 vCPUs (AMD EPYC).", "Together these used 70 vCPU-minutes."]}}